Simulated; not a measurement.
{"title": "The resistivity that dilute Be adds to Rh", "method": "Plane-wave PAW DFT in our DFT code, at 570 eV with a Fermi–Dirac smearing of 0.1 eV. In a small cell of 64 sites, r²SCAN relaxed each defect from one or more shaken starts with no symmetry, and the lowest end was searched for lower electronic and magnetic states in each functional but LAK, which is run without spin, and only where r²SCAN finds no moment. A moment that gains under 0.01 eV is dropped. That form, and up to two within 0.2 eV of it, were then relaxed with their symmetry held in a large cell of 216 sites at the crystal's own lattice, which chose between them. The resistivity is that of a lone defect in the infinite metal, to all orders in the large cell's self-consistent potential (on 4×4×4 k-points), and is averaged over its equivalent sites and orientations. One at.% is one defect for each 100 of the crystal's atoms. PBEsol, RPBE and LAK take the same structure, scaled to their own volume of the crystal. It's the cold, dilute limit, with no phonons, clusters or Kondo effect, and with no spin–orbit coupling unless that is named.", "our tests": "In our r²SCAN tests on about ten symmetric defects in six good metals, a denser mesh or a smearing of 0.04 eV changed the resistivity by at most 2%, and a cell of half the size by at most 4% (or 5% for one very weak scatterer). On 28 impurities' places, about twice as many fresh starts of the same kinds found nothing lower by more than about 0.01 eV, but other kinds of start often did. The functionals' spread is no bound on the error. Where H, B, C, N, O, F, P, S, Cl or Ar stands for a host atom, it was also searched from farther off that site. That found a lower form or pair at about one site in five, as their records say. Other guests had that search only in a few roomy hosts. About 600 of the searched sites also had a wider search in VASP, which led to a still lower form or pair at about 4% of them, so some of the rest probably have one too.", "lab check": "This method passed its lab check on elemental metals. The main method differed from the measured residual resistivities of 67 solutes and vacancies, in 12 elemental metals, by 30% on average, where our limit for passing is 35%. The 6 vacancies were off by a factor of 1.6 on average (5 too high), and the 12 solutes in cobalt by a factor of 1.6 on average (11 too low). The worst was a magnetic solute, too low by a factor of 4.9 in r²SCAN, but within a quarter in three other functionals. The main method differed from 6 less certain values, among them Ru's only two, by a factor of 2.3 on average. We found no measurement for Rh, Ir or a compound.", "host": {"formula": "Rh", "structure": "fcc", "space group": "Fm-3m (225)", "a, b and c in r²SCAN, Å": [3.802, 3.802, 3.802]}, "defects": [{"defect": "Be on the Rh site", "the added resistivity in the dilute limit, in µΩ·cm per at.%, as a mean over directions": {"r²SCAN": 3.24, "PBEsol": 3.28, "RPBE": 3.28, "LAK": 3.21}, "the methods' range, as % of their mean": 2, "that resistivity from the small cell, in r²SCAN": {"relaxed": 3.15, "with the host's atoms left on their sites": 3.09}, "the relaxed defect, in r²SCAN": {"nearest atoms' distances from it, Å (and those of their sites in the perfect crystal)": ["12 Rh at 2.65 (2.69)"], "largest move of a host atom, Å": 0.04, "swelling of the crystal at a fixed number of sites, Å³, from the stress": -3.9, "Bader charge, e": 1.49}, "search": {"starts": 1}}], "series": ["The resistivity of Be in place of an atom in conductors for wiring", "The resistivity of foreign atoms on the Rh site of Rh"], "structures, in r²SCAN": {"crystal": {"primitive vectors, Å": [[0.0, 1.9011, 1.9011], [1.9011, 0.0, 1.9011], [1.9011, 1.9011, 0.0]], "atoms, Å": ["Rh 0 0 0"], "supercell, in primitive vectors": [[6, 0, 0], [0, 6, 0], [0, 0, 6]]}, "Be on the Rh site": {"place in the crystal, Å": [0.0, 0.0, 0.0], "nearest atoms, from there": ["Be 0 0 0", "Rh 1.873 1.873 0", "Rh -1.873 -1.873 0", "Rh 1.873 0 1.873", "Rh 0 -1.873 1.873", "Rh -1.873 0 -1.873", "Rh 0 1.873 -1.873", "Rh 0 1.873 1.873", "Rh -1.873 0 1.873", "Rh -1.873 1.873 0", "Rh 0 -1.873 -1.873", "Rh 1.873 0 -1.873", "Rh 1.873 -1.873 0", "Rh 0 0 3.792", "Rh 0 3.792 0", "Rh -3.792 0 0", "Rh 3.792 0 0", "Rh 0 -3.792 0", "Rh 0 0 -3.792"]}}, "run_times": ["r²SCAN relaxation of the perfect crystal in our DFT code (1 atoms): 4 s on 8 vCPUs (AMD EPYC).", "r²SCAN relaxations from several starts, without symmetry, in our DFT code (64 atoms): 2,435 s on 16 vCPUs (Intel Xeon Platinum 8488C).", "r²SCAN search for lower electronic states in our DFT code (64 atoms): 1,184 s on 16 vCPUs (AMD EPYC 9755).", "PBEsol stresses of the perfect crystal, for its volume, in our DFT code (1 atoms): 6 s on 8 vCPUs (AMD EPYC).", "PBEsol search for lower electronic states in our DFT code (64 atoms): 321 s on 16 vCPUs (Intel Xeon).", "RPBE stresses of the perfect crystal, for its volume, in our DFT code (1 atoms): 6 s on 8 vCPUs (AMD EPYC).", "RPBE search for lower electronic states in our DFT code (64 atoms): 154 s on 16 vCPUs (AMD EPYC).", "r²SCAN relaxation in our DFT code (216 atoms): 322 s on 16 vCPUs (AMD EPYC 9755).", "r²SCAN residual resistivity in our DFT code, 3 runs (64 to 216 atoms): 74 to 606 s each on 16 vCPUs (Intel Xeon).", "PBEsol residual resistivity in our DFT code (216 atoms): 603 s on 16 vCPUs (Intel Xeon 6975P-C).", "RPBE residual resistivity in our DFT code (216 atoms): 278 s on 16 vCPUs (AMD EPYC).", "LAK stresses of the perfect crystal, for its volume, in our DFT code (1 atoms): 7 s on 8 vCPUs (AMD EPYC).", "LAK residual resistivity in our DFT code (216 atoms): 698 s on 16 vCPUs (Intel Xeon 6975P-C).", "r²SCAN single point on the perfect supercell in our DFT code, 2 runs (64 to 216 atoms): 8 to 53 s each on 16 vCPUs (AMD EPYC).", "PBEsol single point on the perfect supercell in our DFT code (216 atoms): 42 s on 16 vCPUs (AMD EPYC).", "RPBE single point on the perfect supercell in our DFT code (216 atoms): 40 s on 16 vCPUs (AMD EPYC).", "r²SCAN stresses of the perfect crystal, for its volume, in our DFT code (1 atoms): 9 s on 8 vCPUs (AMD EPYC)."]}